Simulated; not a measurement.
{"material": "amorphous Mo₆₂B₃₈", "nominal_atomic_percent": {"B": 38.0, "Mo": 62.0}, "how_its_cells_were_made": "The learned potential PET-MAD-S 1.6 cooled 6 melts of about 100 atoms (starting temperature 3500 to 3900 K) at 95 to 110 K/ps, with its pressure corrected to DFT's, to 45% of their starting temperature, and then to 300 K in a few ps. VASP, in r²SCAN at one k-point, without spin, then relaxed each glass's atoms and volume at 0 K. So fast a quench leaves more disorder than a real glass has, and the composition may really crystallise or unmix.", "cell": "Number 2 of 6. One cell's values scatter about the glass's.", "atoms_in_the_cell": {"B": 38, "Mo": 62}, "structure": {"method": "A learned potential's quench, relaxed in r²SCAN by VASP.", "cubic_cell_side_angstrom": 10.685, "positions_angstrom": {"B": [[3.41, 6.54, 2.32], [7.7, 6.46, 1.25], [10.03, 7.4, 3.35], [3.22, 1.01, 1.78], [6.31, 0.19, 0.73], [1.94, 4.45, 4.11], [0.92, 4.5, 10.54], [2.78, 8.86, 4.68], [1.91, 0.6, 8.09], [10.2, 6.05, 4.61], [5.31, 0.56, 7.82], [8.53, 5.14, 4.73], [0.5, 0.65, 9.16], [4.42, 0.51, 6.33], [8.4, 1.68, 6.95], [6.05, 7.96, 9.73], [6.87, 4.56, 7.82], [8.83, 1.82, 1.48], [0.58, 8.41, 2.53], [10.23, 7.65, 7.16], [3.57, 9.98, 1.76], [8.37, 7.44, 7.31], [5.89, 3.65, 3.69], [0.04, 10.6, 4.98], [0.13, 3.86, 6.91], [7.19, 4.09, 9.49], [0.59, 5.91, 0.82], [8.23, 7.5, 2.77], [1.47, 1.4, 1.53], [1.61, 2.02, 9.12], [0.68, 1.55, 4.86], [4.57, 7.06, 6.87], [2.37, 8.57, 9.44], [4.63, 4.1, 0.9], [5.44, 10.09, 2.03], [9.14, 3.49, 1.25], [6.41, 1.93, 4.2], [5.2, 4.75, 4.89]], "Mo": [[9.31, 5.48, 6.9], [2.42, 7.75, 7.01], [7.33, 0.52, 2.75], [3.6, 6.48, 4.74], [0.61, 8.4, 5.04], [4.57, 9.21, 0.01], [2.83, 2.81, 0.36], [9.43, 5.0, 10.37], [0.69, 9.48, 8.05], [2.29, 0.14, 5.81], [2.11, 3.21, 5.98], [7.99, 3.16, 3.11], [2.82, 5.43, 0.44], [1.59, 4.13, 8.56], [7.24, 3.55, 5.74], [9.81, 7.58, 1.04], [9.01, 3.37, 8.28], [4.83, 1.29, 10.08], [1.77, 10.14, 3.04], [6.45, 8.44, 7.5], [3.7, 9.86, 8.13], [4.56, 2.54, 5.28], [7.43, 2.17, 10.62], [5.22, 2.16, 2.11], [7.32, 6.24, 9.3], [10.58, 2.2, 10.63], [9.1, 8.31, 9.18], [9.27, 5.4, 2.51], [6.66, 10.21, 9.28], [3.88, 4.47, 2.93], [1.25, 5.72, 6.05], [6.71, 8.93, 4.01], [2.42, 0.19, 10.38], [10.4, 3.7, 4.66], [0.1, 1.65, 7.02], [4.01, 6.92, 9.1], [6.64, 5.88, 3.54], [1.29, 6.26, 3.02], [8.93, 1.33, 4.92], [10.38, 1.3, 2.77], [6.55, 6.17, 6.22], [4.91, 4.22, 9.45], [6.83, 4.45, 1.05], [8.68, 10.49, 0.59], [3.52, 2.08, 7.98], [7.0, 8.58, 1.18], [4.43, 8.29, 2.96], [6.52, 2.33, 8.07], [2.26, 8.0, 1.01], [8.56, 7.48, 5.07], [4.65, 8.96, 5.72], [0.85, 3.84, 2.01], [4.29, 4.78, 7.0], [5.21, 6.52, 0.85], [9.02, 9.67, 6.41], [6.65, 0.46, 6.0], [2.38, 2.25, 3.5], [0.32, 9.75, 0.34], [9.42, 9.54, 3.19], [4.46, 0.25, 3.9], [0.9, 6.89, 9.38], [9.02, 0.5, 8.79]]}}, "density": {"method": "The volume that VASP's r²SCAN gave after the learned potential's quench.", "known_error": "Against 31 measured amorphous metals it was 3% high on average, and its root-mean-square error in a change was 9%.", "g_per_cm3": 8.66}, "resistivity": {"method": "Calculated by the Kubo–Greenwood formula, in r²SCAN without spin, by our plane-wave PAW DFT code, at 500 eV on a shifted 3×3×3 mesh. The formula's delta function is broadened to a half-width of 0.1 eV at 1/e of its height. The conductivity is averaged over the axes. The structure is VASP's relaxed one, with no thermal motion, so the temperature enters only by the Fermi function. Spin–orbit coupling, localisation beyond the cell, and a real sample's impurities, voids and surfaces are left out.", "known_error": "It narrowly missed our bar on 93 measured amorphous metals with under 40% of Mn, Fe and Co. It was about 10% low on average, and the root-mean-square error of the logarithm was 26% (32% among films), against 53% for one constant. By a split made afterwards, the 71 that are based on transition metals give 21% against 28%, with 83% of clearly different pairs in the right order, where our bar is 85%. All ten that measure over 300 µΩ cm came out at 0.4 to 0.7 of that. Only one of the 93 held nitrogen, and none was a boride or phosphide of an early transition metal.", "cautions": ["Some of these results are doubtful; see the notes after them."], "at_300_k_microohm_cm": 157.0, "at_other_broadenings_microohm_cm": {"0.05 eV": 171.0, "0.2 eV": 139.0, "0.4 eV": 131.0}, "notes_on_the_results": {"cautions": ["In this cell, the program found no broadening at which the conductivity is level at 300 K.", "Among the checked alloys that were calculated at 100 to 200 µΩ cm, one constant did as well as this method (22%), so a small difference from another such alloy may not be real."]}}, "density_of_states": {"method": "Our sums over the same levels, in r²SCAN without spin, by our plane-wave PAW DFT code, each broadened by exp(−x²/s²) with s = 0.15 eV, and counting both spins.", "known_error": "It wasn't checked against measurements. A measured Sommerfeld coefficient is larger than the bare one, by the electrons' coupling to vibrations and spins.", "at_the_fermi_level_per_ev_and_atom": 0.5}, "run_times": ["r²SCAN ground state and Kubo–Greenwood sums in our DFT code (100 atoms): 129 s on 16 vCPUs (AMD EPYC)."]}